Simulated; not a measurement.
{"layers_of": "OH", "formula": "HO", "series": "Only the coverage changes.", "face": "Ir(211)", "about": "Part of a network of reactions for the thermal atomic layer deposition of Ir on itself. The slab was cut from the crystal at rev-vdW-DF2's lattice (a = 3.859 Å), and is 8.5 Å thick, with its lowest 50% of atoms held. It has (111) terraces three atoms wide, between (100) steps. In rev-vdW-DF2's tests of this slab with Cl, CO and an adatom, a finer k-mesh than the energies' moved an energy of adsorption by up to 0.008 eV (0.4%), a wider cell (where the site was the same) by 0.009 eV (0.5%), and more held layers by 0.02 eV (1.2%), where the percentages are of those energies' mean size.", "method": "Plane-wave PAW DFT in our DFT code. rev-vdW-DF2 made the structures and vibrations, from starts that learned potentials proposed, and r²SCAN+rVV10, optB88-vdW and RPBE are single points on those structures. optB88-vdW is close kin to rev-vdW-DF2, so their agreement shows little. RPBE has no dispersion, so it binds large fragments too weakly, to the slab and to each other. A star marks what is adsorbed. Energies are electronic, with no zero-point energy unless they say so. PET-MAD ran with D3 dispersion. The slab is Ir72, with its lowest 36 atoms held, in a cell of 1.09 nm² by 25 Å, with a dipole correction. Its k-mesh is 2×2 shifted for structures and 3×3 shifted for energies, which are extrapolated from a Gaussian smearing of 0.2 eV. Each energy had a search for lower electronic states. rev-vdW-DF2's also tested for a magnet, and the other methods have spin only where it found one. Each layer is the lowest that was found with every copy whole and touching the slab, and with no atom of the slab over about 1.8 Å from its site. It has to repeat with the cell, so an order that doesn't fit is missed. Copies may not come within bonding distance, of about 1.25 single bonds, except by metal, Si or B atoms, or as bare P. Nothing here tests a layer against breaking up, or against a compound of the film.", "known_errors": ["Against 9 binding energies of H, O and small molecules on Ru, Rh and Ir, derived from measurements, the mean absolute error was 0.33 eV (29% of the mean size) in rev-vdW-DF2, 0.49 (43%) in r²SCAN+rVV10, 0.33 (29%) in optB88-vdW and 0.29 (25%) in RPBE. In rev-vdW-DF2, all of them were too strong. RPBE's error is mostly that of NH₃ and two alkanes, which it binds too weakly or not at all. In rev-vdW-DF2, 7 differences between them of over 0.2 eV (0.61 on average) were 25% off, and 100% had the right sign. So rev-vdW-DF2 missed our pass mark (0.2 eV and 25%, with differences under 50% off and 85% right in sign). Trends between faces are barely tested. No measured case had a halogen, a precursor or a large ligand, or was on Mo or a compound.", "Against the 7 densest layers seen in vacuum on Ru and Rh, the mean absolute error was 0.10 of a layer (17% of the mean size) in rev-vdW-DF2, 0.14 (23%) in r²SCAN+rVV10, 0.10 (17%) in optB88-vdW and 0.08 (14%) in RPBE. Ours end where one more molecule binds by under 30 kT, partly at assumed temperatures, and Cl's and Br's were 56% and 31% too dense in rev-vdW-DF2, though slow sticking may limit the measured ones. Against 2 measured falls of binding with coverage on Ru, the mean absolute error was 0.18 eV (41% of the mean size) in rev-vdW-DF2, 0.15 (34%) in r²SCAN+rVV10, 0.18 (40%) in optB88-vdW and 0.07 (16%) in RPBE. So rev-vdW-DF2 met our pass mark (20% in the layers, and 0.2 eV and 50% in the falls). No measured case was of a large ligand, or on Mo or a compound.", "For 42 random fragments and faces, a search twice as long from another seed differed by 0.010 eV a copy on average over 216 counts (4% of their mean change with coverage), and 0.24 at worst, where no atom of the slab had moved by over 0.8 Å. Where one had, it was 0.037 eV a copy on average over 69 counts (11% of their mean change with coverage), and 0.23 at worst.", "In 54 random cases with no spin in the narrower cells, VASP's r²SCAN+rVV10 gave the changes in a copy's mean energy with coverage within 0.011 eV of this program's on average (2.4% of their mean size), and 0.05 eV at worst."], "search": "At each count the learned potential PET-MAD began 80 to 96 relaxations, of ordered and random arrangements and of changes to the lowest. Another learned potential also ranked the lowest, with short anneals. DFT relaxed up to 4 of each count, and a lower one may exist.", "reaction": "H2O(g) → OH* + 0.5 H2(g)", "how_to_read": "A further copy's energy is the mean for those added since the row before. Structures have z from the clean slab's highest atom. Distances between copies leave out H. Only the last listed copy vibrates, with everything else still, and it needn't be a typical one.", "clean_face_in_rev-vdW-DF2": {"sides_Å": [[10.57, 0.0], [-2.11, 10.35]], "repeats_of_its_smallest_cell": 6, "work_function_eV": 5.53, "highest_atoms_Å": "Ir 5.99 0.87 -2.24; Ir 5.99 9.50 -2.24; Ir 3.88 2.59 -2.25; Ir 8.11 7.77 -2.24; Ir -0.35 6.05 -2.25; Ir 1.77 4.32 -2.24; Ir 0.00 8.63 -1.35; Ir 2.11 6.90 -1.35; Ir 0.00 0.00 -1.35; Ir 4.23 5.18 -1.35; Ir 6.34 3.45 -1.35; Ir 8.45 1.72 -1.35; Ir 2.45 9.48 -0.72; Ir 4.57 7.75 -0.72; Ir 2.45 0.85 -0.72; Ir 6.68 6.03 -0.72; Ir 8.79 4.30 -0.72; Ir 0.34 2.57 -0.72; Ir 4.87 1.65 0.00; Ir 6.98 -0.08 0.00; Ir 2.76 3.38 0.00; Ir 6.98 8.55 0.00; Ir -1.47 6.83 0.00; Ir 0.64 5.10 0.00"}, "layers": [{"copies": 1, "per_nm²": 0.9, "each_further_copy_eV": {"rev-vdW-DF2": -0.68, "r²SCAN+rVV10": -0.83, "optB88-vdW": -0.71, "RPBE": -0.29, "range": "0.54 eV, 86% of their mean size (0.15 eV without RPBE)", "signs": "agree"}, "in_rev-vdW-DF2": {"copies_by_their_bonds": {"O to 2 Ir": 1}, "bonds_to_the_slab_Å": {"O–Ir": "2.11"}, "mean_bader_charge_e": -0.41, "work_function_eV": 5.41, "largest_move_of_a_slab_atom_Å": 0.06, "the_last_copy's_wavenumbers_cm-1": "99 280 430 679 776 3589", "structure_Å": "O 1.94 13.16 1.58; H 2.53 13.89 1.83"}}, {"copies": 4, "per_nm²": 3.7, "each_further_copy_eV": {"rev-vdW-DF2": -0.47, "r²SCAN+rVV10": -0.61, "optB88-vdW": -0.5, "RPBE": -0.07, "range": "0.54 eV, 131% of their mean size (0.14 eV without RPBE)", "signs": "agree"}, "mean_of_all_copies_eV": {"rev-vdW-DF2": -0.52, "r²SCAN+rVV10": -0.67, "optB88-vdW": -0.55, "RPBE": -0.13}, "in_rev-vdW-DF2": {"copies_by_their_bonds": {"O to 2 Ir": 4}, "bonds_to_the_slab_Å": {"O–Ir": "2.06 to 2.16"}, "to_the_nearest_other_copy_Å": "3.00", "mean_bader_charge_e": -0.41, "work_function_eV": 5.11, "largest_move_of_a_slab_atom_Å": 0.12, "the_last_copy's_wavenumbers_cm-1": "88 279 444 702 769 3584", "structure_Å": "O 4.29 2.92 1.52; H 4.93 3.66 1.57; O 5.99 9.72 1.65; H 6.57 10.44 1.97; O 8.52 8.10 1.52; H 9.16 8.84 1.57; O 1.77 4.55 1.65; H 2.35 5.27 1.96"}}, {"copies": 6, "per_nm²": 5.5, "each_further_copy_eV": {"rev-vdW-DF2": -0.26, "r²SCAN+rVV10": -0.19, "optB88-vdW": -0.29, "RPBE": 0.0, "range": "0.29 eV, 157% of their mean size (0.10 eV without RPBE)", "signs": "too near zero to tell"}, "mean_of_all_copies_eV": {"rev-vdW-DF2": -0.43, "r²SCAN+rVV10": -0.51, "optB88-vdW": -0.46, "RPBE": -0.08}, "in_rev-vdW-DF2": {"copies_by_their_bonds": {"O to 1 Ir": 6}, "bonds_to_the_slab_Å": {"O–Ir": "1.89 to 2.01"}, "to_the_nearest_other_copy_Å": "2.66 to 2.74", "mean_bader_charge_e": -0.37, "work_function_eV": 5.73, "largest_move_of_a_slab_atom_Å": 0.09, "the_last_copy's_wavenumbers_cm-1": "100 237 607 619 1052 3197", "structure_Å": "O 3.29 4.02 1.90; H 3.91 4.77 1.79; O 5.20 10.73 1.91; H 4.55 11.40 2.25; O 7.28 9.06 1.89; H 6.62 9.74 2.20; O 0.98 5.49 1.92; H 1.79 4.99 2.24; O 5.21 2.05 1.92; H 4.56 2.73 2.24; O -1.04 7.22 1.89; H -0.25 6.69 2.20"}}, {"copies": 8, "per_nm²": 7.3, "each_further_copy_eV": {"rev-vdW-DF2": 0.07, "r²SCAN+rVV10": -0.1, "optB88-vdW": 0.01, "RPBE": 0.84, "range": "0.94 eV, 369% of their mean size (0.17 eV without RPBE)", "signs": "differ"}, "mean_of_all_copies_eV": {"rev-vdW-DF2": -0.31, "r²SCAN+rVV10": -0.41, "optB88-vdW": -0.34, "RPBE": 0.15}, "in_rev-vdW-DF2": {"copies_by_their_bonds": {"O to 1 Ir": 4, "O to 2 Ir": 4}, "bonds_to_the_slab_Å": {"O–Ir": "1.99 to 2.14"}, "to_the_nearest_other_copy_Å": "2.65 to 3.05", "mean_bader_charge_e": -0.41, "work_function_eV": 5.39, "largest_move_of_a_slab_atom_Å": 0.24, "the_last_copy_is_bonded": "O to 1 Ir", "the_last_copy's_wavenumbers_cm-1": "210 266 454 668 1093 3294", "structure_Å": "O 8.59 4.04 1.27; H 7.72 4.45 1.53; O 1.84 0.18 1.20; H 1.22 0.88 1.53; O -1.83 8.39 1.32; H -1.19 9.22 1.28; O 1.74 4.50 1.69; H 2.30 5.17 2.12; O 4.47 3.17 1.35; H 5.11 3.96 1.31; O 6.21 5.30 1.25; H 5.98 6.05 1.83; O 6.42 10.29 1.39; H 7.08 11.07 1.30; O -0.26 1.95 1.19; H -0.80 2.69 1.57"}}, {"copies": 10, "per_nm²": 9.1, "each_further_copy_eV": {"rev-vdW-DF2": -0.14, "r²SCAN+rVV10": -0.25, "optB88-vdW": -0.18, "RPBE": 0.34, "range": "0.59 eV, 259% of their mean size (0.11 eV without RPBE)", "signs": "differ, but only by RPBE's"}, "mean_of_all_copies_eV": {"rev-vdW-DF2": -0.27, "r²SCAN+rVV10": -0.37, "optB88-vdW": -0.31, "RPBE": 0.19}, "in_rev-vdW-DF2": {"copies_by_their_bonds": {"O to 1 Ir": 5, "O to 2 Ir": 5}, "bonds_to_the_slab_Å": {"O–Ir": "2.00 to 2.11"}, "to_the_nearest_other_copy_Å": "2.63 to 2.95", "mean_bader_charge_e": -0.41, "work_function_eV": 5.38, "largest_move_of_a_slab_atom_Å": 0.25, "the_last_copy_is_bonded": "O to 2 Ir", "the_last_copy's_wavenumbers_cm-1": "151 329 475 996 1075 2876", "structure_Å": "O 1.97 0.17 1.27; H 1.76 0.95 1.82; O 8.21 3.64 1.20; H 7.60 4.34 1.55; O 1.94 8.82 1.20; H 1.31 9.50 1.55; O 6.11 5.41 1.21; H 5.54 6.14 1.57; O 4.33 7.44 1.27; H 3.53 7.94 1.57; O 4.43 3.39 1.32; H 5.10 4.18 1.23; O 6.69 1.48 1.38; H 7.32 2.31 1.32; O 1.61 4.11 1.75; H 2.12 4.72 2.32; O 0.31 6.74 1.31; H 0.96 7.54 1.22; O 8.51 8.51 1.45; H 9.17 9.28 1.42"}}, {"copies": 12, "per_nm²": 11.0, "each_further_copy_eV": {"rev-vdW-DF2": -0.35, "r²SCAN+rVV10": -0.5, "optB88-vdW": -0.38, "RPBE": 0.15, "range": "0.65 eV, 188% of their mean size (0.15 eV without RPBE)", "signs": "differ, but only by RPBE's"}, "mean_of_all_copies_eV": {"rev-vdW-DF2": -0.29, "r²SCAN+rVV10": -0.39, "optB88-vdW": -0.32, "RPBE": 0.18}, "in_rev-vdW-DF2": {"copies_by_their_bonds": {"O to 1 Ir": 6, "O to 2 Ir": 6}, "bonds_to_the_slab_Å": {"O–Ir": "1.98 to 2.10"}, "to_the_nearest_other_copy_Å": "2.61 to 2.97", "mean_bader_charge_e": -0.41, "work_function_eV": 5.3, "largest_move_of_a_slab_atom_Å": 0.23, "the_last_copy_is_bonded": "O to 1 Ir", "the_last_copy's_wavenumbers_cm-1": "233 268 458 665 1076 3347", "structure_Å": "O 8.24 3.64 1.18; H 7.69 4.36 1.58; O 2.38 5.06 1.28; H 3.05 5.86 1.18; O 6.60 1.62 1.28; H 7.25 2.43 1.18; O 5.93 9.44 1.75; H 6.45 10.08 2.28; O -1.84 8.53 1.30; H -1.19 9.30 1.20; O -0.40 5.97 1.75; H 0.13 6.60 2.28; O 2.14 9.02 1.26; H 1.38 9.55 1.59; O 0.01 2.15 1.25; H -0.76 2.69 1.57; O 1.95 0.34 1.25; H 1.20 0.95 1.50; O 3.76 2.44 1.75; H 3.15 1.67 1.91; O 6.43 5.67 1.27; H 5.62 6.14 1.57; O 4.04 7.08 1.18; H 3.49 7.79 1.58"}}, {"copies": 14, "per_nm²": 12.8, "each_further_copy_eV": {"rev-vdW-DF2": 0.11, "r²SCAN+rVV10": -0.04, "optB88-vdW": 0.16, "RPBE": 0.9, "range": "0.94 eV, 311% of their mean size (0.20 eV without RPBE)", "signs": "differ"}, "mean_of_all_copies_eV": {"rev-vdW-DF2": -0.23, "r²SCAN+rVV10": -0.34, "optB88-vdW": -0.25, "RPBE": 0.28}, "in_rev-vdW-DF2": {"copies_by_their_bonds": {"O to 2 Ir": 8, "O to 1 Ir": 6}, "bonds_to_the_slab_Å": {"O–Ir": "2.04 to 2.09"}, "to_the_nearest_other_copy_Å": "2.52 to 2.62", "mean_bader_charge_e": -0.4, "work_function_eV": 5.66, "largest_move_of_a_slab_atom_Å": 0.21, "the_last_copy_is_bonded": "O to 2 Ir", "the_last_copy's_wavenumbers_cm-1": "265 343 471 1049 1087 2897", "structure_Å": "O 1.90 0.18 1.17; H 1.27 0.90 1.48; O 4.50 3.34 1.33; H 5.16 4.14 1.22; O 1.95 6.66 0.65; H 1.65 7.56 1.05; O 8.30 3.92 1.27; H 7.45 4.42 1.47; O 4.43 7.26 1.31; H 3.51 6.93 1.42; O 8.29 1.48 0.65; H 7.99 2.38 1.05; O 6.13 5.35 1.17; H 5.49 6.07 1.48; O 5.73 0.72 1.71; H 5.10 -0.06 1.85; O 1.96 9.10 1.27; H 1.11 9.59 1.47; O -1.84 8.52 1.33; H -1.19 9.32 1.22; O 5.93 9.28 1.69; H 5.30 8.51 1.88; O 0.21 2.08 1.31; H -0.72 1.75 1.42; O 1.70 4.11 1.69; H 1.07 3.34 1.88; O -0.61 5.90 1.71; H -1.24 5.12 1.85"}}, {"copies": 16, "per_nm²": 14.6, "each_further_copy_eV": {"rev-vdW-DF2": 0.6, "r²SCAN+rVV10": 0.34, "optB88-vdW": 0.61, "RPBE": 1.38, "range": "1.04 eV, 142% of their mean size (0.27 eV without RPBE)", "signs": "agree"}, "mean_of_all_copies_eV": {"rev-vdW-DF2": -0.13, "r²SCAN+rVV10": -0.26, "optB88-vdW": -0.15, "RPBE": 0.42}, "in_rev-vdW-DF2": {"copies_by_their_bonds": {"O to 2 Ir": 10, "O to 1 Ir": 6}, "bonds_to_the_slab_Å": {"O–Ir": "2.04 to 2.11"}, "to_the_nearest_other_copy_Å": "2.48 to 2.72", "mean_bader_charge_e": -0.4, "work_function_eV": 5.48, "largest_move_of_a_slab_atom_Å": 0.23, "the_last_copy_is_bonded": "O to 2 Ir", "the_last_copy's_wavenumbers_cm-1": "332 417 488 852 1064 2851", "structure_Å": "O 4.25 7.30 1.26; H 5.08 7.03 1.70; O 6.02 3.25 0.63; H 5.38 3.99 0.91; O 8.46 3.76 1.31; H 7.58 3.31 1.31; O -0.56 5.84 1.68; H -1.19 5.11 1.93; O 2.36 9.08 1.32; H 3.01 8.35 1.51; O 1.84 6.56 0.56; H 1.28 7.32 0.91; O 8.72 -0.09 1.33; H 9.38 0.69 1.25; O 3.66 2.28 1.69; H 3.06 1.49 1.87; O 5.97 0.67 1.70; H 5.32 -0.15 1.82; O -0.07 8.29 0.60; H -0.23 9.20 1.08; O 1.50 3.99 1.79; H 0.89 3.22 1.97; O 10.34 1.96 1.25; H 9.57 2.60 1.45; O 1.96 0.33 1.28; H 1.09 0.74 1.48; O 7.94 7.79 1.71; H 7.29 7.02 1.87; O 6.44 5.78 1.36; H 7.09 5.09 1.63; O 4.00 4.83 0.57; H 3.76 5.71 1.03"}}, {"copies": 18, "per_nm²": 16.4, "each_further_copy_eV": {"rev-vdW-DF2": 0.65, "r²SCAN+rVV10": 0.39, "optB88-vdW": 0.65, "RPBE": 1.46, "range": "1.07 eV, 136% of their mean size (0.26 eV without RPBE)", "signs": "agree"}, "mean_of_all_copies_eV": {"rev-vdW-DF2": -0.04, "r²SCAN+rVV10": -0.19, "optB88-vdW": -0.06, "RPBE": 0.54}, "in_rev-vdW-DF2": {"copies_by_their_bonds": {"O to 2 Ir": 12, "O to 1 Ir": 6}, "bonds_to_the_slab_Å": {"O–Ir": "2.04 to 2.10"}, "to_the_nearest_other_copy_Å": "2.53 to 2.61", "mean_bader_charge_e": -0.4, "work_function_eV": 5.29, "largest_move_of_a_slab_atom_Å": 0.15, "the_last_copy_is_bonded": "O to 2 Ir", "the_last_copy's_wavenumbers_cm-1": "293 412 531 758 980 3205", "structure_Å": "O 4.30 7.34 1.35; H 3.43 7.74 1.61; O 8.53 3.89 1.35; H 7.66 4.29 1.61; O 5.85 9.31 1.70; H 5.24 8.52 1.88; O -0.49 5.86 1.70; H -1.10 5.07 1.88; O 1.91 6.60 0.58; H 1.49 7.40 1.00; O 8.25 1.42 0.58; H 7.83 2.23 1.00; O 3.74 2.41 1.70; H 3.12 1.62 1.88; O -0.21 8.33 0.58; H -0.62 9.13 1.00; O 10.36 -0.31 0.58; H 9.94 0.49 1.00; O 1.62 4.13 1.72; H 1.01 3.33 1.89; O 0.07 2.16 1.35; H -0.80 2.56 1.61; O 2.18 9.07 1.35; H 1.32 9.47 1.61; O 5.84 0.68 1.72; H 5.23 -0.12 1.89; O 2.19 0.44 1.35; H 1.32 0.84 1.61; O 4.02 4.87 0.58; H 3.61 5.68 1.00; O 7.96 7.58 1.72; H 7.35 6.78 1.89; O 6.41 5.61 1.35; H 5.55 6.02 1.61; O 6.14 3.15 0.58; H 5.71 3.95 1.00"}}], "denser_layers": "With 24 copies DFT's relaxations left no such layer: two copies came within bonding distance (2 starts). So the last row is where the search ended, and a real layer may saturate before or after it.", "unevenness": "In rev-vdW-DF2 these counts lie above patches of a thinner and a denser layer: 8 (0.43 eV a cell), 10 (0.42 eV a cell). Either the copies gather into islands, or the cell or the search missed a lower arrangement.", "lower_structures": ["In rev-vdW-DF2, with 8 in the cell, a start in which two copies came within bonding distance ended 0.28 eV a cell lower, so that layer is at best metastable.", "In rev-vdW-DF2, with 10 in the cell, a start in which two copies came within bonding distance ended 0.29 eV a cell lower, so that layer is at best metastable.", "In rev-vdW-DF2, with 12 in the cell, a start in which two copies came within bonding distance ended 0.13 eV a cell lower, so that layer is at best metastable."], "whether_the_methods_agree_on_further_copies": {"margin_eV": 0.05, "on_each_member's_sign": {"agree": 4, "disagree": 3, "too_close_to_tell": 2}, "on_each_pair's_order": {"agree": 32, "disagree": 2, "too_close_to_tell": 2}}, "run_times": ["a search for a fragment's layers with the learned potential PET-MAD (124 atoms): 5,009 s on 16 vCPUs (AMD EPYC).", "anneals by molecular dynamics, and relaxations with a learned potential, and not DFT, 10 runs (74 to 120 atoms): 32 to 112 s each on one shared H100.", "relaxations with a learned potential, and not DFT, 10 runs (74 to 120 atoms): 1 to 2 s each on one shared H100.", "rev-vdW-DF2 relaxation of a slab in our DFT code, 38 runs (72 to 120 atoms): 37 to 230 s each on 16 vCPUs (AMD EPYC, Intel Xeon).", "rev-vdW-DF2 single point on a slab in our DFT code, with a search for lower electronic states, 11 runs (72 to 108 atoms): 23 to 583 s each on 16 vCPUs (AMD EPYC).", "r²SCAN+rVV10 single point on a slab in our DFT code, with a search for lower electronic states, 10 runs (72 to 108 atoms): 120 to 316 s each on 16 vCPUs (AMD EPYC).", "optB88-vdW single point on a slab in our DFT code, with a search for lower electronic states, 10 runs (72 to 108 atoms): 48 to 155 s each on 16 vCPUs (AMD EPYC, Intel Xeon).", "RPBE single point on a slab in our DFT code, with a search for lower electronic states, 10 runs (72 to 108 atoms): 37 to 80 s each on 16 vCPUs (AMD EPYC).", "rev-vdW-DF2 force constants of an adsorbate by finite differences in our DFT code, 9 runs (74 to 108 atoms): 269 to 373 s each on 16 vCPUs (AMD EPYC)."]}